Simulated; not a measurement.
{"property": "capture of carriers at a defect's level", "host": "Hf₀.₅Zr₀.₅O₂ in hafnia's polar orthorhombic form, with Hf and Zr in alternate (001) planes", "formula": "HfZrO4", "space_group": "Pc", "defect": "Sc on a site of Hf next to Sr on a site of Hf", "symbol": "Sc_Hf–Sr_Hf", "level": "(-2/-3)", "series": ["Capture at the levels of Sc_Hf–Sr_Hf in Hf₀.₅Zr₀.₅O₂ in hafnia's polar orthorhombic form, with Hf and Zr in alternate (001) planes", "Capture at the (-2/-3) level of Sc_Hf in Hf₀.₅Zr₀.₅O₂ in hafnia's polar orthorhombic form, with Hf and Zr in alternate (001) planes, alone and with a neighbouring defect", "Capture at the (-2/-3) level of Sr_Hf in Hf₀.₅Zr₀.₅O₂ in hafnia's polar orthorhombic form, with Hf and Zr in alternate (001) planes, alone and with a neighbouring defect"], "method": "Every value is calculated by DFT, and not measured, in our plane-wave PAW DFT code. Each is under its method's name: the screened hybrid HSE06; DD-r²SCAN, which is r²SCAN with a share of 1/ε∞ = 0.205 of unscreened exact exchange; the middle-range hybrid HISS; or plain r²SCAN, whose gap is too narrow. The cell has 144 sites, on r²SCAN's lattice, with one mean-value k-point and smooth cutoffs centred on 510 eV (HSE06 and HISS) and 540 eV (DD-r²SCAN and r²SCAN). Each charge's start came from a search of many sites, shapes and spins in r²SCAN and HSE06, on an earlier build. HSE06 relaxed those starts. To find two states that a downhill path joins, one charge's structure is then given the other charge and relaxed. Each method relaxed both states at those spins, and followed each along the line through the minima, with closed shells kept unpolarised. Lower electronic states were searched for at both minima's structures, and not at the other points. The points take a looser SCF tolerance than the default, which moved a test's energy by under 0.2 meV. Where the carrier leaves its orbital on the defect, the difference of the two curves is extended as a straight line. Levels have Kumagai and Oba's correction (Phys. Rev. B 89, 195205), and count from that method's own band edges. The ions beyond the cell are added, as a second vibration that a point charge displaces, to the relaxation energies, Huang–Rhys factors, light, barriers and cross-sections. Cross-sections follow Alkauskas, Yan and Van de Walle (Phys. Rev. B 90, 075202), on each method's anharmonic curves. All take HSE06's electron–phonon coupling with the bands within 26 meV of the edge, uncorrected for the cell's charge, and a point charge's Sommerfeld factor at HSE06's harmonic mean mass. That analysis is by our own code. There is no spin–orbit coupling, dispersion term, vibrational entropy or narrowing of the gap by vibrations.", "lab_check": {"result": "This kind missed most of the marks that were set before it was compared with measurements. Only its levels passed. The figures are HSE06's, mostly for Si, Ge and GaN, and no gate oxide or silicon nitride was checked.", "levels": "Passed in HSE06 and DD-r²SCAN, and missed in the other two. 55 of 57 were found, and missed by 0.13 eV on average (10% of the gap), and by up to 0.67. DD-r²SCAN's missed by 0.13, HISS's by 0.18 and r²SCAN's by 0.28. Differences within a host missed by 0.14 eV, which is 90% of their mean size, though those over 0.2 eV had the right sign in 93% of pairs. The only three in oxides (Ga₂O₃ and ZnO) were all about 0.4 eV too shallow (34 to 71% of their depth). HSE06's gaps of GaN and AlN are 8% too narrow, and the other hybrids' 5 to 16% too wide. Oxides' gaps may be further off.", "relaxation_energies": "Missed. 20 were too large by 0.17 eV on average (53% of the measured mean), as an offset and not a factor, and the other hybrids' were larger still. In GaN about 0.07 eV of that comes from how the measured ones are defined. Changes within a host were good to 28%, and those over 0.1 eV had the right sign in 96% of pairs. Ten phonon energies were 37% too low, largely as they leave out the ions beyond the cell.", "light": "Missed. All 16 energies were too low, by 0.45 eV on average (17%; DD-r²SCAN's missed by 12% and HISS's by 11%) and by up to 1.3 in ZnO, though changes over 0.2 eV within a host all had the right sign. Ten widths in GaN were within 11% on average, but their order was unreliable.", "cross_sections": "Missed badly. 30 of 44 got a value. The 16 that release under three times their relaxation energy were off by a median factor of 10, and by up to 10⁵. The other 14 were off by a median factor of about 6,000, and by up to 10¹⁰ or more, nearly all too low, as were all 7 at attractive centres.", "barriers": "Missed. The cross-sections' own had a value for only 11, which missed by 0.02 eV on average, or as much as their size. Of the 16 classical barriers on the curves, 8 were under 0.1 eV, and the rest were 0.12 to 2.3 eV. So a high barrier or a small cross-section here doesn't show that the real capture is slow."}, "known_error": "A random sample, of 69 levels of 25 defects, was repeated in HSE06 in a cell about twice as large, at one k-point. In gaps over 2 eV the levels moved by 0.3% of the gap on average, the relaxation energies by 1.5% of their mean and the barriers by 5% of theirs. In narrower gaps those were 1.3%, 7% and 27%, the last mostly in a few cases. Cross-sections typically moved under twofold, but at worst by over 10⁵ (in Ge). By the later, fuller set of those repeats, about one in nine distances between the minima, and one in seven Huang–Rhys factors, moved by 10% or more. Searching 26 crossings in all coordinates changed their barriers by about 20% of their mean, and lowered 5 by over 0.1 eV. In a small cell, VASP's HSE06 repeated 172 sums of the two relaxation energies to 0.3% of their mean in the wider gaps, and to 0.5% in the narrower. In one more it ended in another electronic state, and was 55% higher. A barrier that rests on an extended curve is rough. Searching 61 defects again, with three times the random moves, found a lower state at 7 of their 183 stable charges (4%).", "definitions": "Q is the mass-weighted distance along the straight line from the higher charge's minimum (x = 0) to the lower's (x = 1). A charge's relaxation energy is its energy at the other's structure above its own minimum. Its phonon energy is from the cell's curvature along Q about that minimum, and its Huang–Rhys factor counts the phonons in its relaxation. A barrier on the curves is the least classical energy at which the two states meet, with the carrier at its band's edge. Tunnelling or a crossing off the line can make a real activation energy far lower, and a repulsive centre's field adds to it. Marcus's is (released − λ)²/4λ, for the mean relaxation energy λ, where the two are within twofold. A capture is inverted if it releases more than the final charge's relaxation energy. Light's energies are vertical ones, between the level and that band's edge. They're given where they lie in the gap and both charges keep the carrier on the defect, and don't show that it glows. A width is at half height, for a Gaussian. It takes one vibration along the line for all those in the cell, and so is narrower than they would give wherever soft and stiff ones both take part. A cross-section is for direct capture by many phonons alone, into one final structure, and is the coefficient over √(3kT/m), with the density-of-states mass. It leaves out capture through excited or hydrogen-like states, other vibrations, Auger capture and light, so a real one can be far larger. The carrier is taken to be in its band, though many oxides trap holes by themselves. A host's atom between the sites, with an empty site beside it, has sometimes just swung aside by about 1 Å, with its bonds whole. A small v is a vacancy.", "notes_with_values_in_HSE06_unless_they_name_another_method": ["In this host HSE06 traps a hole with no defect, about 0.35 eV from its band's edge. So a defect binds one only by as much as its level is deeper than that.", "Some of these results are doubtful; see the notes after them."], "band_gap_eV": {"HSE06": 5.62, "DD-r²SCAN": 6.33, "HISS": 6.49, "r²SCAN": 4.47}, "level_above_valence_band_eV": {"HSE06": 1.41, "DD-r²SCAN": 1.79, "HISS": 1.9, "r²SCAN": 0.74}, "distance_between_the_minima_u½Å": {"HSE06": 2.88, "DD-r²SCAN": 2.89, "HISS": 2.91, "r²SCAN": 2.73}, "longest_move_of_an_atom_Å": {"HSE06": 0.33, "DD-r²SCAN": 0.34, "HISS": 0.34, "r²SCAN": 0.31}, "part_of_each_relaxation_energy_from_ions_beyond_the_cell_eV": 0.29, "states": [{"charge": -2, "net_spin_μB": 1, "structure_in_HSE06": "One Sc lies on a 7-fold site of Hf, with 7 O at 2.05 to 2.31 Å. One Sr lies on a 7-fold site of Hf, with 8 O at 2.33 to 3.04 Å. Those two atoms are 3.69 Å apart.", "relaxation_is_a_rough_one_from_an_extended_curve_in": "r²SCAN", "relaxation_energy_eV": {"HSE06": 1.27, "DD-r²SCAN": 1.37, "HISS": 1.54, "r²SCAN": 0.86}, "phonon_energy_meV": {"HSE06": 37, "DD-r²SCAN": 37, "HISS": 38, "r²SCAN": 33}, "Huang_Rhys_factor": {"HSE06": 30.0, "DD-r²SCAN": 33.0, "HISS": 36.0, "r²SCAN": 21.0}}, {"charge": -3, "net_spin_μB": 0, "structure_in_HSE06": "One Sc lies on a 7-fold site of Hf, with 7 O at 2.01 to 2.29 Å. One Sr lies on a 7-fold site of Hf, with 8 O at 2.26 to 3.06 Å. Those two atoms are 3.67 Å apart.", "relaxation_energy_eV": {"HSE06": 1.71, "DD-r²SCAN": 1.73, "HISS": 1.81, "r²SCAN": 1.48}, "phonon_energy_meV": {"HSE06": 37, "DD-r²SCAN": 37, "HISS": 38, "r²SCAN": 36}, "Huang_Rhys_factor": {"HSE06": 42.0, "DD-r²SCAN": 43.0, "HISS": 44.0, "r²SCAN": 37.0}}], "electron_capture": {"reaction": "Sc_Hf–Sr_Hf(-2) + e⁻ → Sc_Hf–Sr_Hf(-3)", "centre": "repulsive", "energy_released_eV": {"HSE06": 4.21, "DD-r²SCAN": 4.54, "HISS": 4.59, "r²SCAN": 3.73}, "Marcus's_barrier_eV": {"HSE06": 1.25, "DD-r²SCAN": 1.45, "HISS": 1.27, "r²SCAN": 1.39}, "emitted_light_eV": {"HSE06": 2.51, "DD-r²SCAN": 2.81, "HISS": 2.78, "r²SCAN": 2.25}, "its_width_at_0_K_eV": {"HSE06": 0.68, "DD-r²SCAN": 0.68, "HISS": 0.69, "r²SCAN": 0.64}, "absorbed_light_that_frees_the_carrier_eV": {"HSE06": 5.48, "DD-r²SCAN": 5.91, "HISS": 6.13}, "direct_multiphonon_cross_section_at_300_K_cm²": {"HSE06": "under 1e-24", "DD-r²SCAN": "under 1e-24", "HISS": "under 1e-24", "r²SCAN": "under 1e-24"}, "in_HSE06": {"coupling_eV_per_u½Å": 0.038, "coupling_taken_at": "Sc_Hf–Sr_Hf(-2)", "Sommerfeld_factor_at_300_K": 0.0004}}, "hole_capture": {"reaction": "Sc_Hf–Sr_Hf(-3) + h⁺ → Sc_Hf–Sr_Hf(-2)", "centre": "attractive", "energy_released_eV": {"HSE06": 1.41, "DD-r²SCAN": 1.79, "HISS": 1.9, "r²SCAN": 0.74}, "barrier_rests_on_an_extended_curve_in": "HSE06, DD-r²SCAN, HISS and r²SCAN", "barrier_on_the_curves_eV": {"HSE06": 0.0, "DD-r²SCAN": 0.02, "HISS": 0.03, "r²SCAN": 0.01}, "Marcus's_barrier_eV": {"HSE06": 0.0, "DD-r²SCAN": 0.01, "HISS": 0.01, "r²SCAN": 0.04}, "emitted_light_eV": {"HSE06": 0.14, "DD-r²SCAN": 0.42, "HISS": 0.36}, "absorbed_light_that_frees_the_carrier_eV": {"HSE06": 3.11, "DD-r²SCAN": 3.52, "HISS": 3.71, "r²SCAN": 2.22}, "doubts_on_the_cross_section": "A value over 1.7e-14 cm² passes what s-wave scattering allows at 300 K, so it only shows that the capture is very fast.", "direct_multiphonon_cross_section_at_300_K_cm²": {"HSE06": 7.6e-13, "DD-r²SCAN": 4.3e-13, "HISS": 3.8e-13, "r²SCAN": 7.4e-13}, "its_range_among_the_hybrids_in_decades": 0.3, "in_HSE06": {"coupling_eV_per_u½Å": 0.033, "coupling_taken_at": "Sc_Hf–Sr_Hf(-2)", "Sommerfeld_factor_at_300_K": 27.0, "coefficient_at_300_K_cm³_per_s": 5.6e-06, "cross_section_cm²": {"150 K": 1.7e-12, "450 K": 4.4e-13}, "its_activation_energy_near_300_K_eV": -0.03}}, "agreement_between_methods": {"the_level_lies": {"in the gap's lower half": "HSE06, DD-r²SCAN, HISS and r²SCAN"}, "the_lower_barrier_on_the_curves_is": {"the hole's": "HSE06, DD-r²SCAN, HISS and r²SCAN"}, "the_electron's_capture_is": {"inverted": "HSE06, DD-r²SCAN, HISS and r²SCAN"}, "the_hole's_capture_is": {"inverted": "HSE06, DD-r²SCAN and HISS", "not inverted": "r²SCAN"}, "range_of_λ_among_the_hybrids_as_percent_of_its_mean": 12}, "atoms_in_HSE06": {"orbital_that_takes_the_carrier": "By Löwdin's projections at x = 0.5 and one k-point, which can make like atoms differ, it has 51% on O3 (mostly p) and 28% on O7 (mostly p), and 2% on the half of the atoms that is furthest from the defect.", "bonds_and_near_distances_that_change_most_Å_from_-2_to_-3": ["O3–O7 2.08 → 2.45", "Zr2–O13 2.196 → 2.355", "Zr2–O3 2.078 → 1.940", "Zr1–O7 2.146 → 2.038", "O2–Sc1 2.060 → 2.152", "O3–Sr1 2.335 → 2.260", "O3–Sc1 2.077 → 2.011"], "columns": "atom | place at x = 0, in Å from the defect's middle | move to x = 1, in Å | moments at x = 0 and 1, in μB | Bader charges likewise", "nearest_atoms": ["Sc1 | -1.33 -1.28 0.04 | 0.13 -0.02 -0.10 | 0.00 0.00 | 2.18 2.17", "Sr1 | 1.33 1.28 -0.04 | 0.02 0.05 0.02 | 0.04 0.00 | 1.60 1.59", "O1 | -2.07 0.45 -0.79 | -0.06 -0.02 -0.01 | 0.00 0.00 | -1.39 -1.38", "O2 | -2.64 -2.30 1.26 | 0.03 0.02 -0.03 | 0.00 0.00 | -1.39 -1.39", "O3 | 0.47 -0.74 -0.84 | -0.10 0.28 -0.14 | 0.57 0.00 | -1.00 -1.35", "O4 | -0.62 -0.22 1.75 | 0.01 0.00 -0.01 | 0.00 0.00 | -1.38 -1.38", "O5 | -2.82 -2.31 -1.33 | 0.01 -0.01 -0.02 | 0.00 0.00 | -1.39 -1.39", "O6 | 0.01 -2.69 1.24 | 0.02 0.03 -0.03 | 0.00 0.00 | -1.39 -1.39", "O7 | -0.09 -2.68 -1.34 | -0.02 -0.16 -0.03 | 0.33 0.00 | -1.19 -1.38", "O8 | -0.09 2.54 1.30 | 0.00 0.01 0.02 | 0.00 0.00 | -1.37 -1.37", "O9 | 3.30 0.30 -0.93 | 0.01 0.01 0.00 | 0.00 0.00 | -1.36 -1.36", "O10 | 2.03 0.37 2.08 | 0.01 0.01 0.01 | 0.00 0.00 | -1.35 -1.35", "O11 | -0.27 2.53 -1.41 | -0.01 0.03 0.01 | 0.00 0.00 | -1.38 -1.38", "O12 | 2.73 2.84 1.29 | 0.02 0.03 0.03 | 0.01 0.00 | -1.37 -1.38", "Zr1 | -1.55 -3.63 -2.59 | 0.02 0.00 -0.01 | 0.02 0.00 | 2.73 2.72", "Zr2 | 1.15 -1.33 -2.72 | -0.09 0.04 0.12 | 0.00 0.00 | 2.71 2.70", "O13 | 2.72 -2.29 -3.92 | 0.01 -0.03 0.01 | 0.00 0.00 | -1.39 -1.39"]}, "curves_in_HSE06": {"columns": "x | Q in u½Å | the cell's energy in eV above its own minimum, of Sc_Hf–Sr_Hf(-2) | of Sc_Hf–Sr_Hf(-3). Brackets mark a point that the curve leaves out, as one charge's electrons are changing their state there or before it, and a dash one that wasn't obtained.", "points": ["-1.31 | -3.77 | 2.595 | (7.533)", "-0.97 | -2.80 | 1.407 | 5.710", "-0.65 | -1.87 | 0.613 | 4.002", "-0.34 | -0.96 | 0.157 | 2.584", "0.00 | 0.00 | 0.000 | 1.420", "0.25 | 0.72 | 0.079 | 0.785", "0.50 | 1.44 | 0.302 | 0.343", "0.75 | 2.16 | 0.631 | 0.084", "1.00 | 2.88 | (0.981) | 0.000", "1.32 | 3.80 | (1.227) | 0.134", "1.68 | 4.84 | – | 0.592", "2.05 | 5.91 | – | 1.394", "2.45 | 7.05 | – | 2.595"]}, "host_crystal": {"primitive_cell_Å": ["0.0000 5.0511 0.0000", "-0.0077 0.0000 5.0781", "5.2654 0.0000 -0.0080"], "supercell_matrix": [[-2, 1, -1], [1, -2, -1], [-1, -2, 1]], "nearest_image_Å": 12.5, "means_over_directions_in_r²SCAN": {"optical_permittivity": 4.88, "static_permittivity": 23.6, "mean_longitudinal_optical_phonon_meV": 83}, "masses_of_one_band_and_valley_in_HSE06": {"electron": {"density_of_states": 1.8, "harmonic_mean": 1.8}, "hole": {"density_of_states": 2.5, "harmonic_mean": 1.7}}}, "notes_on_the_results": {"notes_with_values_in_HSE06_unless_they_name_another_method": ["Sc_Hf–Sr_Hf(-2) is never the lowest charge (a negative U), by at least 0.20 eV: -1 and -3 are equal at 1.61 eV from the valence band's edge.", "In the search for starts this pair at -3 lay above its separated parts at every Fermi level, so there it isn't bound, and would last only while they can't move.", "In HSE06 and DD-r²SCAN the carrier changes its orbital on the defect between the minima. The curves keep to one orbital, so barriers beyond that change are less sure."]}, "run_times": ["HSE06 relaxation and search for lower electronic states in our DFT code, 3 runs (144 atoms): 27 to 41 s each on one H100.", "HSE06 in our DFT code: both charges' relaxations, the points of both curves, and the searches for lower electronic states (144 atoms): 214 s on one H100.", "HSE06 relaxation of the perfect supercell, and band edges in the primitive cell, in our DFT code (144 atoms): 24 s on one H200.", "HSE06 electron–phonon couplings with the band edges in our DFT code (144 atoms): 139 s on one H100.", "DD-r²SCAN in our DFT code: both charges' relaxations, the points of both curves, and the searches for lower electronic states (144 atoms): 297 s on one H100.", "DD-r²SCAN relaxation of the perfect supercell, and band edges in the primitive cell, in our DFT code (144 atoms): 24 s on one H200.", "HISS in our DFT code: both charges' relaxations, the points of both curves, and the searches for lower electronic states (144 atoms): 356 s on one H100.", "HISS relaxation of the perfect supercell, and band edges in the primitive cell, in our DFT code (144 atoms): 34 s on one H200.", "r²SCAN in our DFT code: both charges' relaxations, the points of both curves, and the searches for lower electronic states (144 atoms): 798 s on 32 vCPUs (Intel Xeon 6975P-C).", "r²SCAN relaxation of the perfect supercell, and band edges in the primitive cell, in our DFT code (144 atoms): 17 s on 32 vCPUs (AMD EPYC)."]}